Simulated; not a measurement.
{"fragment": "Ni(CH2CHCH)", "formula": "NiC3H4", "covered_by": "Al*, 12 in the cell, or 12.8 a nm²", "face": "NiAl(110)", "about": "Part of a network of reactions for the thermal atomic layer deposition of NiAl on itself. The slab was cut from the crystal at rev-vdW-DF2's lattice (a = 2.881 Å), and is 6.2 Å thick, with its lowest 50% of atoms held and Al and Ni outermost. In rev-vdW-DF2 it had the lowest surface energy of 8 endings of 5 low-index faces that aren't polar, each in its smallest cell, at chemical potentials midway between those of the film's equilibria with its two neighbouring solids. In rev-vdW-DF2's tests of this slab with Cl, CO and an adatom, a finer k-mesh than the energies' moved an energy of adsorption by up to 0.02 eV (1.2%), a wider cell (where the site was the same) by 0.01 eV (1.1%), and more held layers by 0.04 eV (2.9%), where the percentages are of those energies' mean size.", "method": "Plane-wave PAW DFT in our DFT code. rev-vdW-DF2 made the structures and vibrations, from starts that learned potentials proposed, and r²SCAN+rVV10, optB88-vdW and RPBE are single points on those structures. optB88-vdW is close kin to rev-vdW-DF2, so their agreement shows little. RPBE has no dispersion, so it binds large fragments too weakly, to the slab and to each other. A star marks what is adsorbed. Energies are electronic, with no zero-point energy unless they say so. PET-MAD ran with D3 dispersion. The slab is Al32Ni32, with its lowest 32 atoms held, in a cell of 0.94 nm² by 25 Å, with a dipole correction. Its k-mesh is 2×2 shifted for structures and 3×3 for energies, which are extrapolated from a Gaussian smearing of 0.2 eV. Each energy had a search for lower electronic states. rev-vdW-DF2's also tested for a magnet, and the other methods have spin only where it found one. In a bond or a structure the slab's atoms are marked (s) and the layer's (l), and z is from the slab's highest atom under the layer alone. Atoms count as bonded within 1.22 times the sum of their covalent radii plus 0.1 Å, and hollows of different stacking aren't told apart. Wavenumbers are with the slab held still, so by the reduced mass the stretch of a bond to one of its atoms is too low, by up to about half where that atom is much the lighter. The layer is held still too, so the stretch of a heavy atom's bond to one of its light atoms can be several times too low. The layer serves as the surface. Its atoms stay near their places in the lowest arrangement found in which all touch the slab, and none of the slab's moves by over about 1.8 Å. Each energy is taken against that layer alone. Whatever the equation names is added to the whole layer. Whether such a layer would form, or last at a process's temperature, isn't tested here.", "the_layer_alone_in_rev-vdW-DF2": {"copies_by_their_bonds": {"Al to 2 Al and 2 Ni": 8, "Al to 2 Al": 4}, "contacts_of_bonding_length_between_copies": {"Al–Al": 24}}, "known_errors": ["Against 9 binding energies of H, O and small molecules on Ru, Rh and Ir, derived from measurements, the mean absolute error was 0.33 eV (29% of the mean size) in rev-vdW-DF2, 0.49 (43%) in r²SCAN+rVV10, 0.33 (29%) in optB88-vdW and 0.29 (25%) in RPBE. In rev-vdW-DF2, all of them were too strong. RPBE's error is mostly that of NH₃ and two alkanes, which it binds too weakly or not at all. In rev-vdW-DF2, 7 differences between them of over 0.2 eV (0.61 on average) were 25% off, and 100% had the right sign. So rev-vdW-DF2 missed our pass mark (0.2 eV and 25%, with differences under 50% off and 85% right in sign). Trends between faces are barely tested. No measured case had a halogen, a precursor or a large ligand, or was on Mo or a compound.", "In all 26 whole reactions that were checked against tabulated enthalpies (of metal halides, carbonyls and RuO₄), all four methods put the way from the gaseous precursor to the film too far uphill, by a mean 1.6 to 1.9 eV a molecule (47% to 57% of the mean size). Their spread doesn't show this error, and how it's shared among the steps is unknown.", "That check is of clean faces. Among spectators only two values were checked, water's binding among O on Ru and CO's barrier to burning among O on Rh (with 0.44 of a layer, against the measured 0.5), and the mean absolute error was 0.18 eV (20% of the mean size) in rev-vdW-DF2, 0.33 (37%) in r²SCAN+rVV10, 0.18 (21%) in optB88-vdW and 0.27 (30%) in RPBE. These are too few for a pass.", "A lower arrangement may exist. A fragment that is no step's reactant has seldom had such a start.", "Of 161 random states and tops on covered faces, a search twice as long from another seed found one lower by over 0.1 eV for 29 (18%), by 1.12 eV at most, and only a higher one for 25. It found one for 1 of the 2 that had none.", "In 14 random cases with no spin in the narrower cells, VASP's r²SCAN+rVV10 gave the saddles' heights over their two ends within 0.008 eV of this program's on average (1.0% of their mean size), and 0.04 eV at worst."], "search": "The learned potential PET-MAD relaxed 112 starts, and then 64 changes to the lowest. Another learned potential relaxed the lowest again, with more starts. DFT relaxed 5 of the proposed structures.", "reaction": "Ni(solid) + 3 CH4(g) → Ni(CH2CHCH)* + 4 H2(g)", "its_energy_eV": {"covered": {"rev-vdW-DF2": 2.4, "r²SCAN+rVV10": 2.66, "optB88-vdW": 2.41, "RPBE": 3.35, "range": "0.95 eV, 35% of their mean size (0.26 eV without RPBE)", "signs": "agree"}, "clean": {"rev-vdW-DF2": 3.85, "r²SCAN+rVV10": 4.22, "optB88-vdW": 3.83, "RPBE": 4.84}}, "rise_from_the_clean_face_eV": {"rev-vdW-DF2": -1.46, "r²SCAN+rVV10": -1.55, "optB88-vdW": -1.43, "RPBE": -1.5, "range": "0.12 eV, 8% of their mean size (0.12 eV without RPBE)", "signs": "agree"}, "in_rev-vdW-DF2": {"bonded": "Ni to 7 Al; C to 2 Al; C to 1 Al", "bonded_on_the_clean_face": "Ni to 2 Al and 2 Ni; C to 1 Al and 2 Ni", "bonds_to_the_slab_Å": {"Ni1–Al(l)": [2.38, 2.5, 2.52, 2.58, 2.73], "Ni1–Al(s)": [2.54, 2.83], "C2–Al(l)": [2.02, 2.26], "C6–Al(l)": [2.02]}, "own_bonds_Å": {"Ni1–C2": 2.16, "C2–H3": 1.11, "Ni1–C4": 2.11, "C2–C4": 1.43, "C4–H5": 1.1, "C4–C6": 1.5, "C6–H7": 1.1, "C6–H8": 1.1}, "bader_charge_e": "not given, as its basins were doubtful", "work_function_eV": {"the_layer_alone": 4.4, "with_it": 4.09}, "structure_Å": "Ni1 0.00 0.00 2.23; C2 -0.69 -1.58 3.53; H3 0.08 -2.11 4.13; C4 -0.98 -0.30 4.08; H5 -0.31 0.07 4.88; C6 -2.38 0.23 4.05; H7 -2.45 1.26 4.44; H8 -3.06 -0.41 4.63; Al(s) 0.62 0.99 -0.03; Al(s) -1.12 -1.36 0.01; Al(l) 1.47 2.07 2.70; Al(l) 2.35 -0.25 1.90; Al(l) 0.77 -2.39 2.01; Al(l) -1.00 2.27 1.88; Al(l) -2.71 0.23 2.06; Al(l) -1.99 -2.63 2.39"}, "run_times": ["a search for a fragment's layers with the learned potential PET-MAD (84 atoms): 852 s on 16 vCPUs (AMD EPYC).", "anneals by molecular dynamics, and relaxations with a learned potential, and not DFT (76 atoms): 113 s on one shared H100.", "relaxations with a learned potential, and not DFT, 2 runs (76 to 84 atoms): 1 to 32 s each on one shared H100.", "rev-vdW-DF2 relaxation of a slab in our DFT code, 10 runs (76 to 84 atoms): 21 to 652 s each on 16 vCPUs (AMD EPYC, Intel Xeon).", "rev-vdW-DF2 single point on a slab in our DFT code, with a search for lower electronic states, 4 runs (76 to 84 atoms): 26 to 213 s each on 16 vCPUs (AMD EPYC).", "a search for a fragment's poses with the learned potential PET-MAD (84 atoms): 756 s on 16 vCPUs (AMD EPYC).", "r²SCAN+rVV10 single point on a slab in our DFT code, with a search for lower electronic states, 2 runs (76 to 84 atoms): 98 to 412 s each on 16 vCPUs (AMD EPYC, Intel Xeon).", "optB88-vdW single point on a slab in our DFT code, with a search for lower electronic states, 2 runs (76 to 84 atoms): 40 to 43 s each on 16 vCPUs (AMD EPYC, Intel Xeon).", "RPBE single point on a slab in our DFT code, with a search for lower electronic states, 2 runs (76 to 84 atoms): 23 to 29 s each on 16 vCPUs (AMD EPYC).", "rev-vdW-DF2 force constants of an adsorbate by finite differences in our DFT code, 2 runs (84 atoms): 228 to 771 s each on 16 vCPUs (AMD EPYC, Intel Xeon)."]}